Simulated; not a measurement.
{"material": "amorphous SiO₂/largely crystalline HfO₂ with an oxide layer of 50% Rb and 50% Ta", "family": "dipole layers between amorphous silica and largely crystalline hafnia", "design": {"dopant": "Rb", "codopant": "Ta", "share": 50}, "added_cations_1e14_per_cm2": {"Rb": 3.63, "Ta": 3.63}, "method": "Learned potentials made this structure. NEP89 quenched the two films, and PET-MAD relaxed them, and then, with every mass set to 25 u, melted the middle of the stack at 5000 K, held it at 3200 K for 4.5 ps, cooled it to 1400 K in 9 ps and then to 100 K, and relaxed it. r²SCAN at 500 eV (PAW, Γ point, dipole correction) then relaxed it for up to 12 steps, towards 0.12 eV/Å. Atoms tagged 0 stayed where the potentials put them, and those tagged 2 moved as one body. The undoped stacks' and crystalline oxides' values were calculated beforehand in the DFT code, with the same PAW files. A threshold shift is the vacuum step of a blank, which is the same stack with a layer of HfO₂, less this stack's.", "check_against_measurements": "This method missed its check: for six elements, differences between mean shifts were 0.32 V off, where 0.25 was allowed and predicting no change gives 0.44. That supports a large change's direction, and not its size. The other quantities are unchecked. No measured shift was compared for Rb.", "limits": "There is no silicon channel, gate metal or fixed charge, and the layer was put at the interface by hand. The potentials have no explicit long-range electrostatics. PET-MAD's energies favour large dipoles more than r²SCAN's do, so it probably exaggerates differences between layers. The slab's free faces can set its gap. The melt's height is fixed by an assumed volume for each oxide, which the added thickness mostly repeats.", "note": "This is one small glass. Its step scatters from glass to glass by 0.6 to 1.2 V, depending on the layer, so only the mean of many is a prediction. A state's shares are as the DFT code divides it among the atoms, and another division would give other shares.", "zero_of_the_shifts": "The blank only adds HfO₂ to HfO₂, which should shift nothing, yet its vacuum step lies 0.26 ± 0.05 V from that of the stack with no layer, for an unknown cause. So the zero of these shifts is unsure by about that much, and those from the blank were mostly more negative than the measured ones.", "threshold_shift_of_all_cells_V": {"mean": -1.18, "standard_error": 0.084, "cells": 128, "mean_from_the_stack_with_no_layer": -0.916}, "r2SCAN": {"vacuum_step_hafnia_less_silica_eV": -1.195, "slab_gap_eV": 3.79, "highest_filled_state_shares": {"O": 0.94, "Si": 0.05, "Hf": 0.0, "Rb": 0.01, "Ta": 0.0}, "lowest_empty_state_shares": {"O": 0.36, "Si": 0.0, "Hf": 0.18, "Rb": 0.0, "Ta": 0.45}, "threshold_shift_V": -0.413, "largest_force_left_eV_per_angstrom": 0.077, "dopants": {"Rb": {"effective_coordination_number": 6.08, "oxygen_bond_angstrom": 2.948, "share_of_its_oxygens_on_Si": 0.74, "share_of_its_oxygens_on_Hf": 0.3}, "Ta": {"effective_coordination_number": 4.7, "oxygen_bond_angstrom": 1.923, "share_of_its_oxygens_on_Si": 0.05, "share_of_its_oxygens_on_Hf": 0.9}}, "Si_O_Si_bridges": 44, "oxygens_on_one_Si": 8, "O_O_bonds": 0}, "structure_from_the_learned_potentials": {"cell_angstrom": [10.5, 10.5, 29.0], "elements": "O O O Si O Si O Si O O O Si Si O Si O Si O O Si O O O Si Si O O O Si Si O Si O Si O Si O Si O Si O O Si O Si O O O O Si O O O O O O O O O O Si O Si O Si O O O O O Si O Hf Hf O Hf O O O O O O Hf O Hf Hf O Hf O Hf O O O O O Hf Hf Hf O O Hf O Hf O O O O Hf Hf O O O Hf O O O Hf O O Hf O O O Hf O O O O O O Hf O Hf O O O Hf O O Hf O O Hf O O O O O Rb Rb Ta O Ta Ta O O Rb O O Ta O O Rb O", "tags": "11101001101000111110100100000011100101010110010010110101001111001000111022211212212212111122111211121212112121212212112221222121211121221212122111111111111111111111", "positions_angstrom": [[2.482, 6.026, 9.714], [2.445, 0.486, 11.366], [4.336, 0.411, 9.542], [3.048, 6.274, 8.25], [5.732, 5.928, 9.686], [3.704, 4.766, 5.785], [3.866, 1.414, 7.295], [3.493, 1.427, 10.534], [1.638, 8.904, 12.895], [5.513, 8.206, 5.17], [5.984, 7.078, 12.051], [8.765, 9.824, 6.103], [5.03, 0.634, 8.112], [2.208, 0.648, 5.346], [2.814, 7.775, 12.877], [2.644, 2.557, 9.762], [5.629, 7.304, 8.82], [9.418, 9.821, 14.714], [8.472, 1.374, 9.627], [8.962, 6.721, 6.294], [3.848, 8.276, 11.719], [8.94, 5.704, 7.574], [10.147, 10.12, 5.258], [2.504, 5.346, 11.173], [7.987, 1.631, 8.09], [7.657, 6.452, 5.324], [0.04, 3.918, 8.731], [5.44, 9.821, 7.221], [5.764, 9.775, 5.614], [8.961, 4.293, 8.37], [5.88, 9.884, 12.29], [9.788, 0.567, 13.716], [0.766, 1.602, 8.584], [3.611, 1.467, 5.695], [2.461, 5.691, 5.182], [5.46, 8.557, 11.499], [8.666, 0.412, 7.293], [8.131, 4.352, 11.435], [1.766, 6.825, 7.429], [0.54, 0.055, 8.683], [6.324, 6.992, 7.368], [8.177, 4.467, 9.764], [0.984, 2.933, 9.778], [6.371, 1.542, 8.162], [6.106, 6.777, 5.762], [0.911, 0.738, 13.561], [8.414, 3.063, 7.44], [5.112, 5.533, 5.359], [10.498, 9.682, 9.812], [1.471, 6.856, 5.82], [5.969, 8.502, 9.899], [0.111, 2.16, 10.942], [4.819, 0.511, 5.018], [4.064, 5.128, 11.596], [8.879, 8.308, 6.699], [1.416, 4.195, 11.041], [3.632, 4.993, 7.406], [3.628, 3.132, 5.373], [3.376, 7.65, 14.404], [8.244, 2.77, 11.81], [2.147, 10.462, 12.868], [6.479, 1.919, 14.571], [1.202, 9.896, 5.765], [1.726, 8.403, 5.285], [5.559, 5.673, 11.281], [1.096, 9.805, 7.369], [4.09, 7.516, 8.449], [7.354, 10.024, 5.286], [6.549, 4.572, 11.848], [2.031, 6.415, 12.355], [9.113, 1.605, 11.107], [10.402, 6.494, 5.552], [4.099, 9.35, 23.548], [9.355, 9.345, 23.56], [5.245, 0.597, 23.982], [2.969, 9.514, 19.787], [1.654, 4.168, 20.395], [0.319, 2.345, 22.163], [4.742, 1.186, 16.706], [5.571, 5.849, 22.163], [5.241, 4.099, 23.977], [4.685, 6.235, 19.438], [4.095, 5.846, 23.547], [8.101, 2.345, 21.977], [5.158, 1.128, 13.203], [1.436, 0.597, 22.445], [3.993, 3.865, 19.667], [5.695, 0.334, 18.33], [6.836, 0.463, 20.275], [8.371, 5.852, 19.85], [0.322, 9.346, 22.164], [8.097, 5.848, 21.976], [1.687, 0.544, 20.331], [5.22, 9.25, 16.971], [2.018, 5.91, 18.308], [1.431, 7.595, 22.441], [5.926, 7.629, 18.406], [5.704, 4.289, 18.481], [4.033, 2.715, 14.26], [2.805, 0.601, 23.92], [8.196, 2.442, 15.955], [10.498, 7.591, 23.975], [0.613, 7.446, 18.561], [5.241, 7.597, 23.978], [4.862, 9.053, 19.449], [6.7, 3.759, 16.374], [8.059, 0.597, 23.938], [3.679, 8.268, 16.345], [4.096, 2.346, 23.549], [7.053, 7.547, 20.303], [2.844, 5.843, 21.958], [7.638, 7.942, 15.835], [1.432, 4.095, 22.442], [2.85, 9.358, 21.96], [2.354, 8.722, 17.898], [5.576, 9.35, 22.168], [8.082, 2.226, 19.818], [6.908, 4.209, 20.306], [2.802, 4.098, 23.916], [9.353, 2.342, 23.559], [0.316, 5.844, 22.159], [7.411, 9.198, 18.264], [8.056, 7.597, 23.933], [6.687, 4.097, 22.459], [10.498, 4.094, 23.977], [9.371, 3.953, 19.807], [2.849, 2.344, 21.959], [1.938, 7.598, 20.258], [2.802, 7.599, 23.91], [1.341, 2.811, 18.19], [8.467, 9.419, 19.984], [9.656, 7.709, 19.96], [9.35, 5.843, 23.558], [9.823, 3.955, 16.201], [8.055, 4.096, 23.933], [8.105, 9.354, 21.977], [2.552, 2.333, 19.738], [0.002, 0.594, 23.98], [4.674, 6.792, 16.953], [6.691, 0.598, 22.462], [9.925, 5.815, 18.278], [5.575, 2.347, 22.169], [6.686, 7.598, 22.46], [7.67, 0.581, 16.619], [9.074, 5.376, 12.149], [8.946, 2.452, 17.914], [4.277, 3.967, 17.055], [9.128, 0.404, 12.228], [9.929, 7.025, 13.995], [10.189, 7.053, 10.059], [8.54, 9.36, 16.41], [9.36, 1.927, 14.445], [2.972, 5.584, 19.87], [10.288, 3.855, 18.002], [10.05, 8.728, 17.385], [6.362, 2.33, 18.613], [1.186, 3.53, 13.868], [3.898, 0.865, 19.197], [3.51, 0.099, 13.735], [5.018, 2.75, 15.821], [9.351, 0.63, 19.855], [4.601, 2.01, 11.557], [6.208, 5.966, 14.652], [7.079, 5.867, 18.272]]}, "structure_after_r2SCAN": {"cell_angstrom": [10.5, 10.5, 29.0], "elements": "O O O Si O Si O Si O O O Si Si O Si O Si O O Si O O O Si Si O O O Si Si O Si O Si O Si O Si O Si O O Si O Si O O O O Si O O O O O O O O O O Si O Si O Si O O O O O Si O Hf Hf O Hf O O O O O O Hf O Hf Hf O Hf O Hf O O O O O Hf Hf Hf O O Hf O Hf O O O O Hf Hf O O O Hf O O O Hf O O Hf O O O Hf O O O O O O Hf O Hf O O O Hf O O Hf O O Hf O O O O O Rb Rb Ta O Ta Ta O O Rb O O Ta O O Rb O", "tags": "11101001101000111110100100000011100101010110010010110101001111001000111022211212212212111122111211121212112121212212112221222121211121221212122111111111111111111111", "positions_angstrom": [[2.475, 5.97, 9.692], [2.37, 0.422, 11.282], [4.306, 0.329, 9.506], [3.048, 6.274, 8.25], [5.697, 5.853, 9.632], [3.704, 4.766, 5.785], [3.866, 1.414, 7.295], [3.439, 1.348, 10.464], [1.535, 8.772, 12.666], [5.513, 8.206, 5.17], [5.927, 6.967, 12.008], [8.765, 9.824, 6.103], [5.03, 0.634, 8.112], [2.208, 0.648, 5.346], [2.731, 7.673, 12.704], [2.611, 2.476, 9.68], [5.624, 7.258, 8.807], [9.277, 9.566, 14.515], [8.447, 1.353, 9.607], [8.962, 6.721, 6.294], [3.795, 8.157, 11.569], [8.94, 5.704, 7.574], [10.147, 10.12, 5.258], [2.493, 5.23, 11.111], [7.987, 1.631, 8.09], [7.657, 6.452, 5.324], [0.04, 3.918, 8.731], [5.44, 9.821, 7.221], [5.764, 9.775, 5.614], [8.961, 4.293, 8.37], [5.806, 9.752, 12.269], [9.674, 0.352, 13.601], [0.684, 1.587, 8.545], [3.611, 1.467, 5.695], [2.461, 5.691, 5.182], [5.418, 8.44, 11.447], [8.666, 0.412, 7.293], [8.125, 4.272, 11.425], [1.766, 6.825, 7.429], [0.49, 0.037, 8.66], [6.324, 6.992, 7.368], [8.181, 4.451, 9.767], [0.955, 2.878, 9.737], [6.371, 1.542, 8.162], [6.106, 6.777, 5.762], [0.795, 0.556, 13.483], [8.414, 3.063, 7.44], [5.112, 5.533, 5.359], [10.433, 9.671, 9.784], [1.471, 6.856, 5.82], [6.006, 8.428, 9.886], [0.094, 2.093, 10.919], [4.819, 0.511, 5.018], [4.046, 5.0, 11.542], [8.879, 8.308, 6.699], [1.407, 4.089, 10.981], [3.632, 4.993, 7.406], [3.628, 3.132, 5.373], [3.269, 7.523, 14.222], [8.243, 2.695, 11.797], [2.035, 10.331, 12.748], [6.315, 1.794, 14.441], [1.202, 9.896, 5.765], [1.726, 8.403, 5.285], [5.531, 5.568, 11.218], [1.096, 9.805, 7.369], [4.09, 7.516, 8.449], [7.354, 10.024, 5.286], [6.538, 4.489, 11.798], [1.974, 6.288, 12.261], [9.096, 1.534, 11.069], [10.402, 6.494, 5.552], [3.952, 9.08, 23.284], [9.209, 9.075, 23.296], [5.099, 0.327, 23.718], [2.819, 9.27, 19.54], [1.485, 3.909, 20.118], [0.173, 2.075, 21.899], [4.524, 1.008, 16.515], [5.424, 5.579, 21.899], [5.095, 3.83, 23.713], [4.549, 5.935, 19.172], [3.948, 5.576, 23.283], [7.955, 2.075, 21.713], [5.021, 0.968, 13.108], [1.29, 0.327, 22.181], [3.833, 3.592, 19.445], [5.539, 0.114, 18.089], [6.694, 0.19, 20.019], [8.226, 5.612, 19.593], [0.176, 9.076, 21.901], [7.95, 5.578, 21.712], [1.529, 0.29, 20.07], [5.086, 9.084, 16.718], [1.861, 5.661, 18.046], [1.285, 7.326, 22.177], [5.768, 7.392, 18.153], [5.568, 4.066, 18.282], [3.84, 2.549, 14.103], [2.659, 0.332, 23.656], [7.996, 2.228, 15.795], [10.352, 7.321, 23.711], [0.466, 7.201, 18.324], [5.094, 7.327, 23.714], [4.7, 8.789, 19.198], [6.504, 3.562, 16.265], [7.913, 0.327, 23.674], [3.521, 8.145, 16.132], [3.949, 2.076, 23.286], [6.898, 7.291, 20.052], [2.698, 5.573, 21.694], [7.439, 7.708, 15.594], [1.286, 3.825, 22.179], [2.704, 9.088, 21.696], [2.169, 8.512, 17.675], [5.43, 9.08, 21.904], [7.949, 1.955, 19.566], [6.762, 3.966, 20.057], [2.655, 3.828, 23.652], [9.207, 2.072, 23.296], [0.17, 5.574, 21.896], [7.266, 8.925, 18.018], [7.91, 7.327, 23.669], [6.54, 3.827, 22.195], [10.352, 3.824, 23.713], [9.209, 3.695, 19.553], [2.702, 2.074, 21.695], [1.795, 7.317, 20.007], [2.656, 7.329, 23.646], [1.212, 2.552, 17.905], [8.311, 9.155, 19.734], [9.515, 7.461, 19.722], [9.204, 5.573, 23.295], [9.606, 3.774, 16.009], [7.909, 3.826, 23.669], [7.959, 9.084, 21.713], [2.395, 2.072, 19.472], [-0.144, 0.324, 23.716], [4.472, 6.64, 16.727], [6.544, 0.328, 22.198], [9.784, 5.567, 18.066], [5.429, 2.077, 21.905], [6.539, 7.328, 22.196], [7.483, 0.338, 16.413], [9.084, 5.25, 12.182], [8.845, 2.169, 17.689], [4.079, 3.824, 16.877], [9.051, 0.269, 12.099], [9.936, 6.738, 14.112], [10.149, 7.058, 10.156], [8.347, 9.108, 16.19], [9.207, 1.683, 14.349], [2.817, 5.32, 19.607], [10.15, 3.607, 17.781], [9.874, 8.42, 17.105], [6.229, 2.077, 18.398], [0.897, 3.392, 13.672], [3.749, 0.605, 18.974], [3.386, -0.094, 13.635], [4.805, 2.592, 15.67], [9.204, 0.357, 19.601], [4.555, 1.913, 11.484], [6.013, 5.73, 14.515], [6.939, 5.646, 18.023]]}, "run_times": ["melt and quench of 2 cells with the learned potential PET-MAD, 64 runs (164 atoms): 2,657 to 6,683 s each on 4 vCPUs (AMD EPYC, Intel Xeon).", "r²SCAN relaxation, 128 runs (164 atoms): 102 to 1,099 s each on 16 vCPUs (AMD EPYC, Intel Xeon).", "HSE06 single point, 4 runs (164 atoms): 450 to 1,037 s each on 16 vCPUs (AMD EPYC, Intel Xeon)."]}